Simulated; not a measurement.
{"formula": "SrBiO2(NO3)", "space_group": "Cm", "property": "spontaneous polarisation and its reversal", "method": {"name": "r²SCAN, by the Berry phase along a path from a relaxed non-polar structure, at 0 K", "program": "The DFT code, with our own scripts for that structure, the path, the branch and the barrier", "known_error": "No measurement tests this route's polarisation, but those of 22 ferroelectric phases were typically 28% from the measured ones in our tests."}, "notes": ["The polarisation by this route is the change from the reference, a non-polar structure halfway to the reversed crystal, on the one branch that the Berry phase follows over 7 points of a path from there to the crystal, which are interpolated and not relaxed. It is the charge that this route carries, and one that moves other atoms, or turns whole molecules, can give another size or the opposite sign.", "The components add as vectors along the cell's oblique axes, and so aren't projections.", "The reference was relaxed with its symmetry held, and is given with its own axes, origin and order of sites.", "The reference is the top of the path. Another route could be easier.", "The ideal field comes from the path's steepest slope of the energy against the polarisation, with the whole crystal turning over at once. Real crystals switch at far lower fields, by moving the walls between domains, if they don't break down first.", "Where a cation has a lone pair, as Pb, Bi and Sn can, r²SCAN can greatly overstate the polar distortion, as it did in PbTiO₃ and Sn₂P₂S₆.", "Spin–orbit coupling, which the path leaves out, may narrow the gap along it, and if it closes the gap the polarisation doesn't hold."], "caution": "Some of these results are doubtful; see the notes after them.", "values": {"spontaneous_polarisation_μC_per_cm2": null, "switching_barrier_upper_bound_meV_per_atom": 639, "polar_well_depth_upper_bound_meV_per_atom": null, "ideal_switching_field_upper_bound_MV_per_cm": 267, "polarisation_by_this_route_μC_per_cm2": 51.3, "its_components_along_the_axes_μC_per_cm2": {"a": -36.0, "c": -36.2}, "quanta_between_branches_μC_per_cm2": {"a": 38.0, "c": 38.9}, "shifts_along_the_polarisation_Å": {"Sr": 0.29, "Bi": 0.28, "N1": 0.49, "N2": 0.47, "O1": -0.34, "O2": -1.02, "O3": -0.09, "O4": 0.27, "O5": 0.31, "O6": 0.19}, "reference_band_gap_eV": 0.35, "reference_energy_above_the_crystal_meV_per_atom": 639, "reference_structure": {"space_group": "C2/m", "cell": {"a": 5.8, "b": 13.461, "c": 5.997, "beta": 96.62}, "sites": [["Sr", "4g", 0, 0.3526, 0], ["Bi", "4h", 0, 0.1771, 0.5], ["N", "2a", 0, 0, 0], ["N", "2d", 0, 0.5, 0.5], ["O", "4g", 0, 0.087, 0], ["O", "4h", 0, 0.4142, 0.5], ["O", "4i", 0.3018, 0, 0.8064], ["O", "8j", 0.2382, 0.2644, 0.724]]}}, "structure": {"cell": {"a": 5.688, "b": 14.469, "c": 5.83, "beta": 89.49}, "sites": [["Sr", "4b", 0, 0.1569, 0], ["Bi", "4b", -0.0013, 0.3187, 0.5029], ["N", "2a", 0.4791, 0, 0.9708], ["N", "2a", 0.9818, 0, 0.4744], ["O", "2a", 0.2828, 0, 0.8747], ["O", "2a", 1.0501, 0, 0.2674], ["O", "4b", 0.075, 0.4246, 1.0183], ["O", "4b", 0.2474, 0.2484, 0.2722], ["O", "4b", 0.2476, 0.2493, 0.7328], ["O", "4b", 0.4477, 0.4249, 0.5736]], "relaxed_in": "r²SCAN", "starting_structure": "a calculated one from the Materials Project"}, "ground_state": {"method": "r²SCAN", "program": "dft", "energy_above_hull_meV_per_atom": 0, "magnetic_order": "none"}, "notes_on_the_results": {"notes": ["The polarisation is given as this route's and not as the crystal's, since the route breaks covalent bonds of N and O, and so doesn't show that a field could reverse the crystal.", "The shifts of the crystal's sites run from the reference to the crystal, and are measured from the mean of the O atoms. The largest shift in any direction is 1.23 Å, of O.", "The path has a gap at every point that was calculated.", "The reference lies so high that it says little of how firmly the crystal is polar, and no depth is given for the polar well.", "The remaining notes are on the crystal's structure and ground state.", "The crystal's relaxation moved far from the starting structure.", "Learned potentials relaxed some other structures of this formula and put them higher, and DFT didn't calculate them, so one may still be lower.", "Without spin–orbit coupling, a wide gap in r²SCAN of an oxide of Bi is typically within about 10% of the measured edge of absorption."]}, "run_times": {"this_property": ["r²SCAN relaxation, 3 runs (16 atoms): from 9 s (90 k-points, 2 steps) to 11 s (192 k-points, 2 steps) on 16 vCPUs (AMD EPYC), summing to 31 s.", "r²SCAN single point with band energies, 3 runs (16 atoms, 108 k-points): from 8 s (bands at 22 k-points) to 13 s (bands at 154 k-points) on 16 vCPUs (AMD EPYC), summing to 30 s.", "r²SCAN single point with Berry-phase polarisation, 7 runs (16 atoms, 6×6×6 k-mesh): 39 to 72 s each on 16 vCPUs (AMD EPYC), summing to 6.2 min.", "Together these used 1.9 vCPU-hours."]}}